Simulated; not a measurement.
{"material": "amorphous B₅₈Si₄₂ at 2.351 g/cm³", "family": "covalent amorphous films", "design": {"base": "B", "second": "Si", "second_percent": 42, "third": null, "third_percent": 0, "fourth": null, "fourth_percent": 0, "packing": 99}, "nominal_atomic_percent": {"B": 58.0, "Si": 42.0}, "method": "One cell of this glass, which learned potentials quenched from the melt and DFT then relaxed. One cell's values scatter about the glass's. Springs hindered gas molecules from forming while it was hot, and where there is Si they also hinder any O from bonding to C or H. The density is an input. So fast a quench leaves far more dangling bonds than a real film has, and the composition may really crystallise or unmix. VASP then calculated the cells in r²SCAN+rVV10 at one k-point, without spin. A cell counts as relaxed if no force is over 0.15 eV/Å. A learned potential proposes how the ions follow a strain or a field, and directions in which it slides are pinned. That can leave one cell's modulus a fifth too high. The moduli are Voigt's averages, an upper bound. Neighbours are counted within 0.4 Å of the sum of their covalent radii but not across four-membered rings, and their means are over the atoms other than hydrogen. The mean bond length averages each kind of bond's median, and leaves out bonds to hydrogen. The formation energy is from the elements' crystals and molecules, whose runs had their own cutoff and k-meshes, with no correction. The electrons' responses are plain r²SCAN's. The spectrum is of independent electrons on a finer mesh, with the empty bands raised by HSE06's shift. The index is at 633 nm, from ε∞ in a finite field, with that spectrum's dispersion. A defect's absorption can pull a cell's index below √ε∞.", "check_against_measurements": {"summary": "Against measurements on deposited films, at their measured densities, this method's mean error, and its root-mean-square error in a change, were: Young's modulus 15% high and 31% (9 cases, and 4 with no value); index 31% high and 76% (10 cases, and 7 with no value); dielectric constant κ 4% low and 23% (13 cases, and 1 with no value). Over amorphous materials of all sorts, they were 1% high and 2% for 50 bond lengths, and 1% high and 13% for 53 coordination numbers. The index did no better than predicting no change. No formation energy or thermal conductivity was compared.", "properties": {"Young's modulus": {"bar": "missed, with an error in a change of 31%, against a bar of 22% and 143% for predicting no change", "least_change_taken_as_resolved": "37%"}, "dielectric constant κ": {"bar": "missed, with an error in a change of 23%, against a bar of 15% and 40% for predicting no change", "least_change_taken_as_resolved": "27%"}, "mean bond length": {"bar": "missed, with an error in a change of 2.7% among films, against a bar of 2% and 22% for predicting no change", "least_change_taken_as_resolved": "4%"}, "mean coordination number": {"bar": "missed, with an error in a change of 13% (15% among films), against a bar of 10% and 69% for predicting no change", "least_change_taken_as_resolved": "17%"}}, "failed": {"refractive index": "an error in a change of 76%, against a bar of 3.5% and 18% for predicting no change"}}, "atoms_in_the_cell": {"B": 58, "Si": 42}, "density_g_per_cm3": 2.351, "youngs_modulus_gpa": 186.244, "mean_coordination": 4.98, "mean_bond_length_angstrom": 1.995, "formation_energy_ev_per_atom": 0.263, "pressure_gpa": -3.384, "bulk_modulus_gpa": 110.804, "shear_modulus_gpa": 76.338, "failures": [], "structure_from_the_learned_potential": {"cubic_cell_side_angstrom": 10.846, "positions_angstrom": {"B": [[5.996, 3.799, 9.084], [2.287, 0.588, 2.819], [7.449, 10.776, 6.214], [8.483, 3.386, 4.377], [3.644, 3.039, 3.792], [3.118, 7.978, 8.813], [1.298, 3.027, 8.553], [7.669, 4.067, 9.161], [2.018, 9.441, 8.693], [0.979, 5.734, 6.928], [8.664, 9.549, 5.933], [2.016, 10.2, 10.273], [10.185, 9.8, 4.954], [6.55, 6.181, 3.783], [3.377, 6.494, 4.277], [6.87, 4.383, 4.364], [4.362, 3.306, 9.038], [4.794, 10.351, 9.173], [1.799, 3.167, 4.151], [7.788, 6.507, 2.449], [9.565, 4.087, 2.97], [8.13, 0.927, 9.074], [1.409, 2.469, 0.787], [9.102, 6.073, 5.102], [2.681, 1.629, 4.179], [0.959, 1.479, 3.611], [4.736, 9.475, 10.791], [9.799, 4.584, 4.624], [8.142, 6.999, 4.049], [3.707, 9.454, 8.074], [10.506, 0.626, 4.502], [8.359, 4.584, 5.629], [7.815, 3.616, 2.799], [0.313, 8.751, 1.721], [5.18, 7.033, 4.471], [2.102, 8.431, 10.164], [3.77, 8.003, 10.482], [5.519, 8.573, 5.297], [0.37, 8.423, 5.056], [0.804, 1.218, 1.842], [7.399, 5.976, 5.296], [6.932, 9.456, 5.26], [10.822, 2.781, 7.264], [3.626, 0.013, 10.63], [10.398, 5.709, 7.994], [3.066, 9.354, 0.506], [6.62, 5.402, 9.75], [3.894, 1.511, 2.916], [10.154, 8.91, 6.46], [6.816, 5.032, 2.47], [0.486, 4.306, 7.691], [7.037, 0.146, 4.483], [8.488, 4.988, 1.918], [1.162, 2.794, 10.115], [9.473, 9.295, 2.137], [4.806, 8.55, 9.216], [9.446, 5.989, 3.282], [3.078, 0.036, 8.973]], "Si": [[7.496, 2.315, 10.339], [8.48, 5.067, 10.732], [5.373, 2.566, 7.35], [8.636, 1.433, 5.059], [3.313, 1.636, 0.974], [5.728, 5.028, 0.782], [8.979, 4.211, 7.542], [2.71, 6.282, 7.76], [2.888, 0.815, 5.969], [6.42, 0.472, 8.037], [0.679, 4.147, 5.567], [2.197, 9.456, 2.398], [3.88, 9.504, 6.067], [4.036, 6.567, 0.933], [5.126, 2.899, 0.036], [2.728, 4.476, 9.314], [6.385, 7.284, 8.857], [0.528, 3.252, 2.435], [9.969, 6.546, 9.755], [10.508, 7.736, 3.315], [5.79, 9.403, 1.675], [0.777, 7.319, 0.332], [0.206, 9.903, 7.895], [7.582, 1.839, 1.878], [10.313, 6.956, 6.323], [2.08, 5.334, 0.846], [8.396, 9.075, 3.922], [6.189, 6.979, 6.501], [8.997, 1.711, 7.467], [0.414, 0.949, 6.415], [2.997, 1.876, 8.104], [2.803, 4.804, 3.139], [4.175, 7.917, 2.866], [2.347, 8.21, 4.789], [9.569, 0.472, 2.593], [5.08, 3.662, 5.168], [5.789, 0.588, 2.907], [8.336, 8.223, 9.835], [4.227, 5.703, 5.99], [0.288, 10.499, 0.513], [7.862, 8.268, 1.348], [9.442, 10.336, 9.601]]}}, "structure_relaxed_by_dft": {"cubic_cell_side_angstrom": 10.846, "positions_angstrom": {"B": [[5.959, 3.968, 9.053], [2.304, 0.591, 2.848], [7.411, 10.769, 6.193], [8.479, 3.377, 4.365], [3.645, 3.033, 3.813], [3.109, 7.99, 8.825], [1.301, 3.025, 8.569], [7.673, 4.029, 9.162], [2.019, 9.452, 8.71], [0.984, 5.74, 6.917], [8.641, 9.562, 5.949], [2.017, 10.212, 10.287], [10.138, 9.794, 5.012], [6.527, 6.128, 3.79], [3.327, 6.502, 4.291], [6.872, 4.351, 4.346], [4.368, 3.402, 8.992], [4.803, 10.375, 9.156], [1.788, 3.168, 4.137], [7.751, 6.491, 2.454], [9.57, 4.093, 2.977], [8.101, 0.969, 9.052], [1.361, 2.36, 0.794], [9.085, 6.049, 5.108], [2.677, 1.632, 4.2], [0.93, 1.458, 3.635], [4.752, 9.512, 10.785], [9.803, 4.57, 4.63], [8.115, 6.946, 4.053], [3.707, 9.458, 8.075], [10.502, 0.578, 4.559], [8.371, 4.557, 5.642], [7.82, 3.599, 2.793], [0.325, 8.761, 1.726], [5.134, 6.973, 4.485], [2.114, 8.435, 10.187], [3.799, 8.029, 10.492], [5.499, 8.601, 5.183], [0.339, 8.414, 5.111], [0.76, 1.171, 1.896], [7.391, 5.937, 5.301], [6.866, 9.536, 5.074], [0.019, 2.759, 7.252], [3.621, 0.028, 10.639], [10.391, 5.705, 7.985], [3.082, 9.365, 0.51], [6.622, 5.454, 9.705], [3.88, 1.522, 2.9], [10.101, 8.888, 6.518], [6.813, 5.014, 2.439], [0.491, 4.3, 7.666], [6.965, 0.285, 4.52], [8.493, 4.979, 1.906], [1.113, 2.668, 10.106], [9.451, 9.268, 2.207], [4.813, 8.578, 9.209], [9.444, 5.968, 3.277], [3.077, 0.048, 8.978]], "Si": [[7.458, 2.284, 10.383], [8.448, 5.089, 10.707], [5.311, 2.565, 7.334], [8.647, 1.454, 5.072], [3.337, 1.672, 0.93], [5.729, 4.994, 0.755], [8.958, 4.218, 7.577], [2.713, 6.292, 7.768], [2.976, 0.853, 5.985], [6.402, 0.493, 8.021], [0.676, 4.113, 5.564], [2.228, 9.454, 2.419], [3.88, 9.5, 6.058], [4.107, 6.584, 0.919], [5.143, 2.887, 0.006], [2.703, 4.502, 9.342], [6.392, 7.352, 8.817], [0.531, 3.249, 2.429], [9.978, 6.548, 9.757], [10.537, 7.707, 3.284], [5.854, 9.449, 1.631], [0.779, 7.302, 0.34], [0.197, 9.884, 7.921], [7.693, 1.82, 1.852], [10.289, 6.924, 6.333], [2.143, 5.38, 0.854], [8.411, 8.953, 3.949], [6.171, 6.967, 6.462], [9.107, 1.678, 7.49], [0.506, 0.92, 6.405], [2.995, 1.913, 8.135], [2.783, 4.817, 3.137], [4.27, 7.938, 2.907], [2.306, 8.203, 4.861], [9.662, 0.441, 2.599], [5.077, 3.645, 5.169], [5.81, 0.641, 2.89], [8.351, 8.258, 9.814], [4.225, 5.687, 6.014], [0.283, 10.502, 0.494], [7.871, 8.249, 1.323], [9.421, 10.373, 9.602]]}}, "run_times": ["melt and quenches on learned NEPs in LAMMPS, and an anneal on PET-MAD-S 1.6, 6 runs (100 atoms): 4,937 to 6,107 s each on 4 vCPUs (AMD EPYC).", "r²SCAN+rVV10 relaxation in VASP, 6 runs (100 atoms): 216 to 1,546 s each on 16 vCPUs (AMD EPYC, Intel Xeon).", "r²SCAN response to a field in VASP, with no result, 2 runs: 35 to 40 s each on 16 vCPUs (AMD EPYC).", "r²SCAN+rVV10 elastic constants in VASP, with no result: 256 s on 16 vCPUs (AMD EPYC).", "HSE06 levels in VASP, 4 runs (100 atoms): 44 to 60 s each on 16 vCPUs (AMD EPYC, Intel Xeon).", "r²SCAN optical spectrum in VASP, 4 runs (100 atoms): 162 to 674 s each on 16 vCPUs (AMD EPYC, Intel Xeon).", "r²SCAN response to a field in VASP, 2 runs (100 atoms): 1,306 to 1,549 s each on 16 vCPUs (AMD EPYC).", "r²SCAN+rVV10 force constants in VASP (100 atoms): 462 s on 16 vCPUs (Intel Xeon).", "r²SCAN+rVV10 elastic constants in VASP, 5 runs (100 atoms): 404 to 1,153 s each on 16 vCPUs (AMD EPYC, Intel Xeon).", "a step, with no result: 4,400 s on 16 vCPUs (AMD EPYC)."]}